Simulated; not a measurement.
{"step": "cyclo[C(CH2CH3)CH2CH2CH2CH]* → cyclo[C(CH2CH3)CH2CH2CHCH]* + H*", "face": "NiSi(010)", "about": "Part of a network of reactions for the thermal atomic layer deposition of NiSi on itself. The slab was cut from the crystal at rev-vdW-DF2's lattice (a = 5.156, b = 3.364, c = 5.600 Å), and is 6.7 Å thick, with its lowest 40% of atoms held and Ni and Si outermost. In rev-vdW-DF2 its surface energy is 16% above that of the lowest face that was tried, (111), at chemical potentials midway between those of the film's equilibria with its two neighbouring solids. In rev-vdW-DF2's tests of this slab with Cl, CO and an adatom, a finer k-mesh than the energies' moved an energy of adsorption by up to 0.01 eV (0.9%), a wider cell (where the site was the same) by 0.05 eV (3.9%), and more held layers by 0.03 eV (2.3%), where the percentages are of those energies' mean size. Large adsorbates in the wide cell also shift the top atoms sideways, by up to 0.5 Å, which those tests don't cover. ", "method": "Plane-wave PAW DFT in our DFT code. rev-vdW-DF2 made the structures and vibrations, from starts that learned potentials proposed, and r²SCAN+rVV10, optB88-vdW and RPBE are single points on those structures. optB88-vdW is close kin to rev-vdW-DF2, so their agreement shows little, and RPBE has no dispersion, so it binds large fragments too weakly. A star marks what is adsorbed. Each fragment is alone in its cell on a clean face, where a film that grows is crowded and rough. Energies are electronic, with no zero-point energy unless they say so. The slab is Ni40Si40, with its lowest 32 atoms held, in a cell of 1.16 nm² by 25 Å, with a dipole correction. Its k-mesh is 2×2 shifted for structures and 3×3 shifted for energies, which are extrapolated from a Gaussian smearing of 0.2 eV. Each energy had a search for lower electronic states. rev-vdW-DF2's also tested for a magnet, and the other methods have spin only where it found one. Wavenumbers are with the slab held still, so by the reduced mass the stretch of a bond to one of its atoms is too low, by up to about half where that atom is much the lighter. Reactants and products are each at their lowest found, and apart, from runs that aren't among those timed here. Free molecules and solids were relaxed in rev-vdW-DF2 too, in cells and meshes of their own, and each method has one cutoff for them and the slab. Atoms count as bonded within 1.22 times the sum of their covalent radii plus 0.1 Å, and hollows of different stacking aren't told apart.", "search": "The learned potential PET-MAD began 18 scans and 40 guesses with the bonds half made, and refined the lowest, which it also tried at 24 other places. Another learned potential climbed from 32 copies of the lowest tops. DFT tried 3 of the lowest paths, and a lower one may exist. Moves between sites and conformers are taken to be faster than the step. One calculator jumped between all these structures, which is the likely cause of any warning on its trajectory's energy.", "known_errors": ["Against 15 barriers of small molecules on Ru, Rh, Ir and NiAl, derived from measurements (three are those of functionals that match molecular beams, one of them RPBE), the mean absolute error was 0.41 eV (46% of the mean size) in rev-vdW-DF2, 0.50 (55%) in r²SCAN+rVV10, 0.35 (39%) in optB88-vdW and 0.16 (18%) in RPBE. On average rev-vdW-DF2 put the 7 from the gas 0.56 eV (77%) too low, the 5 splittings on the surface 0.29 eV (31%) too low and the 3 recombinations 0.28 eV (22%) too high. In rev-vdW-DF2, 29 differences between them of over 0.2 eV (0.87 on average) were 58% off, and 86% had the right sign. So rev-vdW-DF2 missed our pass mark (0.2 eV and 25%, with differences under 50% off and 85% right in sign). RPBE met it. Trends between faces are barely tested. No measured case had a halogen, a precursor or a large ligand, or was on Mo or a silicide.", "A random 162 steps were searched again on PET-MAD alone, about three times as hard and from another seed. In rev-vdW-DF2 its top was over 0.1 eV lower (about 14% of a typical barrier) in 24, and that much higher in 11. Only 10 of the lower ones were converged saddles that lead to the products, and those were at most 0.5 eV lower.", "As a test of the program alone, VASP made r²SCAN+rVV10 single points on the same structures for 1099 steps of smaller fragments without spin. Its barriers differed from our DFT code's by a mean 0.004 eV (0.6% of their mean size), and by at most 0.03."], "outcome": "The top is a saddle that was converged on DFT's forces, with a negative curvature along its mode. DFT relaxations from its two sides gave the structures before and after it. Those could stop at 0.05 eV/Å, so either may be a shelf and no true minimum.", "top_above_the_reactants_eV": {"rev-vdW-DF2": 1.26, "r²SCAN+rVV10": 1.31, "optB88-vdW": 1.28, "RPBE": 1.39, "range": "0.13 eV, 10% of their mean size (0.05 eV without RPBE)"}, "top_above_the_free_molecule_eV": {"rev-vdW-DF2": -0.66, "r²SCAN+rVV10": -0.96, "optB88-vdW": -0.65, "RPBE": 1.0, "range": "1.96 eV, 240% of their mean size (0.31 eV without RPBE)", "signs": "differ, but only by RPBE's"}, "reaction_energy_eV": {"rev-vdW-DF2": 0.3, "r²SCAN+rVV10": 0.17, "optB88-vdW": 0.32, "RPBE": 0.4, "range": "0.23 eV, 77% of their mean size (0.15 eV without RPBE)", "signs": "agree"}, "rates": {"about": "By transition-state theory, at kT/h over the highest in free energy of the top and the two sides, with no tunnelling, diffusion or count of equivalent paths. Where two fragments meet, a constant is per site, and is to be multiplied by both coverages. The adsorbate's atoms vibrate harmonically on a rigid slab, with imaginary modes and those under 50 cm⁻¹ raised to that, which understates the entropy of what is loosely bound.", "°C": [200, 300, 400], "forward": {"rev-vdW-DF2_zero_point_change_to_the_top_eV": -0.2, "rev-vdW-DF2_prefactor_over_the_top_at_300_°C_per_s": "2.9e+12", "log10_rate_constant_per_s": {"rev-vdW-DF2": [1.1, 3.1, 4.6], "r²SCAN+rVV10": [0.5, 2.7, 4.2], "optB88-vdW": [0.8, 2.9, 4.4], "RPBE": [-0.3, 2.0, 3.6], "range": [1.4, 1.1, 1.0], "range_without_RPBE": [0.6, 0.4, 0.4]}}, "backward": {"rev-vdW-DF2_zero_point_change_to_the_top_eV": -0.08, "rev-vdW-DF2_prefactor_over_the_top_at_300_°C_per_s": "1.6e+13", "log10_rate_constant_per_s": {"rev-vdW-DF2": [3.8, 5.5, 6.7], "r²SCAN+rVV10": [1.8, 3.9, 5.3], "optB88-vdW": [3.7, 5.4, 6.6], "RPBE": [3.5, 5.3, 6.5], "range": [2.0, 1.6, 1.4], "range_without_RPBE": [2.0, 1.6, 1.4]}}, "from_the_gas": {"about": "Of an ideal gas that is trapped at every collision, and then either leaves or takes this step, on 15 sites a nm².", "collisions_per_site_and_s_at_10_Pa": [8200.0, 7500.0, 6900.0], "log10_chance_per_collision": {"rev-vdW-DF2": [0.0, 0.0, -0.3], "r²SCAN+rVV10": [0.0, 0.0, 0.0], "optB88-vdW": [0.0, -0.1, -0.3], "RPBE": [-15.3, -13.7, -12.4], "range": [15.3, 13.7, 12.4], "range_without_RPBE": [0.0, 0.1, 0.3]}}}, "in_rev-vdW-DF2": {"apart": {"cyclo[C(CH2CH3)CH2CH2CH2CH]*": "C to 1 Si (×2)", "cyclo[C(CH2CH3)CH2CH2CHCH]*": "C to 1 Si (×3)", "H*": "H to 1 Si"}, "along_the_path": {"before": {"eV_against_the_top_on_the_structures_mesh": -1.16, "parting_C11–H12_Å": 1.1, "bonded": "C to 1 Si (×2)"}, "top": {"eV_against_the_top_on_the_structures_mesh": 0.0, "parting_C11–H12_Å": 1.93, "bonded": "C to 1 Si (×2); H to 1 Si"}, "after": {"eV_against_the_top_on_the_structures_mesh": -0.63, "parting_C11–H12_Å": 3.17, "bonded": "C to 1 Si; H to 1 Si"}}, "at_the_top": {"bonds_to_the_slab_Å": {"C8–Si(s)": [2.0], "C9–Si(s)": [2.08], "H12–Si(s)": [1.55]}, "own_bonds_Å": {"C1–C5": 1.52, "C5–C8": 1.53, "C8–C9": 1.56, "C9–C11": 1.43, "C11–C14": 1.47, "C14–H16": 1.15, "C8–C17": 1.56, "C14–C17": 1.53}, "bader_charge_e": -1.35, "bader_charges_e": {"C1": 0.01, "C5": 0.05, "C8": -0.53, "C9": -0.43, "C11": -0.04, "C14": 0.01, "C17": 0.03}, "work_function_eV": {"clean": 5.01, "with_it": 4.04}, "largest_move_of_a_slab_atom_Å": 0.24, "wavenumbers_cm-1": "339i 76 118 127 158 183 197 236 266 302 357 443 445 523 575 661 666 724 749 802 819 891 924 934 963 971 998 1026 1057 1068 1108 1116 1179 1226 1231 1249 1290 1306 1328 1350 1361 1407 1425 1431 1440 1701 2356 2810 2888 2908 2911 2955 2967 2975 3005 3008 3105", "structure_Å": "C1 0.00 0.00 2.93; H2 -0.46 -0.42 2.02; H3 -0.81 0.16 3.65; H4 0.67 -0.77 3.34; C5 0.76 1.29 2.64; H6 1.16 1.70 3.58; H7 1.64 1.07 2.00; C8 -0.09 2.38 1.97; C9 0.71 3.71 1.92; H10 1.74 3.64 2.30; C11 -0.08 4.74 2.52; H12 -0.35 6.25 1.37; H13 0.35 5.60 3.04; C14 -1.47 4.28 2.68; H15 -2.06 4.80 3.44; H16 -2.03 4.46 1.69; C17 -1.32 2.76 2.87; H18 -2.24 2.21 2.61; H19 -1.07 2.55 3.92; Si(s) -0.80 1.94 0.16; Si(s) 1.33 4.33 0.03; Si(s) -0.88 6.88 0.05"}}, "notes": ["No barrier was sought between the gas and its adsorbed state."], "run_times": ["a search for a fragment's poses with the learned potential PET-MAD (99 atoms): 747 s on 16 vCPUs (AMD EPYC).", "a search for a step's saddles with the learned potential PET-MAD (99 atoms): 1,008 s on 16 vCPUs (AMD EPYC).", "rev-vdW-DF2 search for a saddle and its ends in our DFT code, with the learned potential PET-MAD choosing the steps (99 atoms): 2,691 s on 16 vCPUs (Intel Xeon).", "rev-vdW-DF2 relaxation of a slab in our DFT code (80 atoms): 40 s on 16 vCPUs (Intel Xeon).", "rev-vdW-DF2 single point on a slab in our DFT code, with a search for lower electronic states, 3 runs (80 to 99 atoms): 38 to 1,044 s each on 16 vCPUs (Intel Xeon).", "r²SCAN+rVV10 single point on a slab in our DFT code, with a search for lower electronic states, 2 runs (80 to 99 atoms): 139 to 477 s each on 16 vCPUs (AMD EPYC, Intel Xeon).", "optB88-vdW single point on a slab in our DFT code, with a search for lower electronic states, 2 runs (80 to 99 atoms): 35 to 198 s each on 16 vCPUs (AMD EPYC, Intel Xeon).", "RPBE single point on a slab in our DFT code, with a search for lower electronic states, 2 runs (80 to 99 atoms): 28 to 75 s each on 16 vCPUs (AMD EPYC, Intel Xeon).", "searches for saddles and their ends with a learned potential, and not DFT (99 atoms): 22 s on one shared H100.", "rev-vdW-DF2 force constants of an adsorbate by finite differences in our DFT code, 4 runs (99 atoms): 430 to 1,591 s each on 16 vCPUs (AMD EPYC, Intel Xeon)."]}